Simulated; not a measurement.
{"title": "Electromigration barriers: the Y adatom on Al3Y(10-11)", "crystal": {"formula": "Al3Y", "structure": "D019", "space group": "P6_3/mmc (194)", "r²SCAN conventional cell's edges in Å, and its angles": [6.299, 6.299, 4.569, 90.0, 90.0, 120.0]}, "face": "An ideal cut, bare and relaxed, with no search for a reconstruction or segregation. It has Al outermost. Of this plane's 4 ideal cuts it's the lowest in r²SCAN, at the exact composition. Those cuts are all between whole layers. A face with only part of its top layer wasn't among them, and can be lower.", "method": "Plane-wave PAW DFT, in a periodic slab of 72 atoms, 9.6 Å thick, with its lowest layers held, about 15 Å of vacuum and a dipole correction, at the perfect crystal's lattice at 0 K, with no spin–orbit coupling or zero-point energy. The learned potential PET-MAD proposed the starting structures, and gives none of the values. Structures and vibrations are r²SCAN's, without spin, with 0.25 eV of Gaussian smearing and k-points about 0.22 Å⁻¹ apart. Energies are single points on an interpolated mesh that is twice as fine, extrapolated from 0.15 eV of smearing to none, each with a search for lower electronic and magnetic states at 0.27 Å⁻¹. PBEsol and RPBE take those structures, scaled to their own volumes of the crystal. The smooth cutoff's middle is 360 eV in r²SCAN and 360 eV in the others. The vibrations of form 2, form 3, the saddle of hop 6 and the saddle of hop 7 were run separately, in 14 minutes on an H100, and aren't among its listed runs.", "lab_check": "This method missed its lab check. The main method differed from 11 measured barriers of a metal's own adatom, on faces of Al, Cu, Ir, Rh and W, by 22% on average (9 too high), and gave no value for 1 more. Our limit for passing is 20%. Vacancies, formation energies and compounds' faces are unchecked.", "our_tests": "In r²SCAN, on pure metals, larger slabs moved 47 defects' easiest barriers on average by 5% of their mean size (0.29 eV at most, and 8 by over 10%), their formation energies by 10% (0.22 eV, and 22), and 39 activation energies by 4% (0.28 eV, and 7). Denser k-points moved barriers and activation energies by under 1% on average, and δD's prefactor by up to twofold. Compounds' faces weren't tested so. A search can miss a lower form or route. ", "about": "As this defect travels it carries 1 Y atom with it. A migration barrier is the highest saddle of the lowest route found on which the defect advances without end, over the lowest form that has the same atoms, which needn't lie on that route. How much it carries depends on its number too, so the activation energy adds its formation energy, with atoms taken from or given to the bulk. That is an effective energy at 300 °C, with the chemical potentials that the bulk's single defects set at the exact composition. δD is its number per area in equilibrium, with its vibrations' entropy, times its diffusion coefficient and an atom's volume, on a terrace with no steps or thermal expansion. Neither δD nor the activation energy is given where it forms for under 0.15 eV in this slab, since a face with so cheap a defect wouldn't stay as it was cut. Rates are from classical harmonic transition-state theory, with the forms in equilibrium with each other, and are poor for barriers under about 0.15 eV. All methods use r²SCAN's vibrations of all the free atoms, in which any mode under 0.7 THz counts as that, but for a saddle's unstable one. Diffusion is that of a walk on the listed hops. A hop with no prefactor of its own takes that of r²SCAN's limiting one, and a form with no vibrations of its own takes the entropy of r²SCAN's lowest. The walk's count of parallel paths can be threefold off. The temperatures stand for a working chip, an accelerated test and the hottest step in making its wiring, at zero pressure. The current's force isn't calculated here. Lengths are in Å, volumes in Å³, charges in e and moments in μB. Directions have three indices. Bader charges are rough, and are left out where the program found their basins unstable. In r²SCAN the Y adatom on (10-11) rests at 0 K as Y on Al's site and Al adatom, which is 0.39 eV lower, and its barrier counts from there.", "search": {"about": "The potential tried the extra atom's hops, alone and in exchange with a neighbour. The defect could have at most two further misplaced atoms or empty sites, within about 5 Å, and no deeper than 1.6 Å. That width left out its displaced neighbours. A second search, from another seed, went on from the first. It sought no saddle over 7 eV. r²SCAN screened the likely hops by single points, and refined the lowest routes by climbing-image elastic bands.", "on the potential": {"forms": 19, "elastic bands": 484}, "in r²SCAN": {"single points": 50, "relaxations": 14, "elastic bands": 14}}, "supercell": [[9.4488, -7.1158, 0.0], [9.4488, 7.1158, 0.0], [0.0, 0.0, 25.0]], "top layers of the clean face, in r²SCAN": {"Al": {"mean Bader charge": -0.43}, "Y": {"mean Bader charge": 1.45}}, "forms, with energies over each method's lowest": [{"form": 1, "energy, eV": {"r²SCAN": 0.0, "PBEsol": 0.0, "RPBE": 0.0}, "in r²SCAN": {"parts": [{"part": "Y on Al's site", "site's depth under the top": 0.0, "neighbours": {"Al": "1 at 3.00, 2 at 3.05, 1 at 3.14, 1 at 3.37", "Y": "1 at 3.40, 1 at 3.43"}}, {"part": "Al adatom", "height over the top": 0.9, "straight beneath": "Al, 2.5 down", "neighbours": {"Al": "1 at 2.55, 1 at 2.68, 1 at 2.69", "Y": "1 at 3.21"}, "Bader charge": 0.05}], "the parts' distances from each other, from an antisite's lattice site": [5.32], "other atoms far off any site, with that distance": [["Y", 0.63]], "structure": {"elements, in order": "Al24Y6Al30Y13", "positions": [[14.3793, -0.3455, 6.5], [17.1169, -0.3455, 6.5], [3.1496, 1.7271, 7.7439], [15.7481, -2.1631, 8.0222], [4.5184, -0.0904, 9.2661], [1.7808, -0.0904, 9.2661], [11.2297, -4.5278, 10.0027], [4.5184, 2.588, 10.0027], [1.7808, -0.3455, 6.5], [4.5184, -0.3455, 6.5], [9.4488, 1.7271, 7.7439], [3.1496, -2.1631, 8.0222], [10.8176, -0.0904, 9.2661], [8.08, -0.0904, 9.2661], [8.08, 2.588, 10.0027], [10.8176, 2.588, 10.0027], [8.08, -0.3455, 6.5], [10.8176, -0.3455, 6.5], [15.7481, 1.7271, 7.7439], [9.4488, -2.1631, 8.0222], [17.1169, -0.0904, 9.2661], [14.3793, -0.0904, 9.2661], [14.3793, 2.588, 10.0027], [7.668, -4.5278, 10.0027], [6.2992, 1.9095, 7.5912], [12.5985, -2.3454, 8.175], [12.5985, 1.9095, 7.5912], [9.4488, 4.7704, 8.175], [9.4488, -5.2063, 7.5912], [6.2992, -2.3454, 8.175], [12.6115, -2.3855, 11.2775], [3.1406, 0.7629, 11.5536], [4.5136, 2.8922, 12.7664], [11.2557, -4.2013, 12.8061], [8.0718, 5.6469, 13.507], [13.989, -1.4739, 13.6396], [6.2898, 0.5608, 14.5188], [12.5701, -3.2637, 15.1503], [7.9385, 5.902, 16.197], [9.4465, 4.7425, 11.2431], [9.455, 0.7659, 11.5296], [10.8066, 2.9154, 12.7752], [8.0961, 2.9106, 12.7481], [4.8967, -1.4815, 13.4521], [10.8471, 5.6483, 13.462], [12.598, 0.5928, 14.8187], [9.4453, 3.8552, 15.1344], [10.8013, 5.8711, 16.1669], [4.9315, -1.1926, 16.2328], [6.2899, -2.3829, 11.2002], [15.7455, 0.7904, 11.5304], [7.6401, -4.181, 12.7543], [14.3746, 2.9347, 12.7672], [11.1942, -1.4559, 13.5028], [7.6869, -1.4817, 13.4466], [9.4338, -6.5239, 14.8255], [6.296, -3.2554, 15.1548], [6.3111, 0.9606, 17.038], [11.0715, -1.2215, 16.1663], [7.7178, -1.1852, 16.2199], [15.7362, -2.2525, 11.1334], [6.2988, 0.6541, 11.5899], [3.1753, 0.7983, 14.6593], [6.3239, 3.5281, 15.108], [3.1407, -2.277, 11.0897], [12.6037, 0.664, 11.6662], [9.3799, 0.8302, 14.6009], [12.6075, 3.6701, 15.1208], [9.4567, -2.2787, 11.0989], [9.4403, -6.4335, 11.6677], [15.7596, 0.8469, 14.5407], [9.4133, -3.4835, 15.1024], [14.0695, -1.1503, 16.7624]]}}}, {"form": 2, "energy, eV": {"r²SCAN": 0.08, "PBEsol": 0.07, "RPBE": 0.07}, "in r²SCAN": {"parts": [{"part": "Y on Al's site", "site's depth under the top": 0.0}, {"part": "Al adatom", "height over the top": 0.89, "straight beneath": "no atom", "neighbours": {"Al": "1 at 2.57, 1 at 2.62", "Y": "1 at 3.06, 1 at 3.16"}}], "the parts' distances from each other, from an antisite's lattice site": [3.27], "other atoms far off any site, with that distance": [["Y", 0.72]], "its vibrations' entropy over form 1's, in k": 0.4, "its share of these defects at 300 °C": 0.21}}, {"form": 3, "energy, eV": {"r²SCAN": 0.09, "PBEsol": 0.09, "RPBE": 0.08}, "in r²SCAN": {"parts": [{"part": "Y on Al's site", "site's depth under the top": 0.0}, {"part": "Al adatom", "height over the top": 0.93, "straight beneath": "Al, 2.5 down", "neighbours": {"Al": "1 at 2.55, 1 at 2.68, 1 at 2.69", "Y": "1 at 3.23"}}], "the parts' distances from each other, from an antisite's lattice site": [5.34], "other atoms far off any site, with that distance": [["Y", 0.62]], "its vibrations' entropy over form 1's, in k": 0.2, "its share of these defects at 300 °C": 0.13}}, {"form": 4, "energy, eV": {"r²SCAN": 0.37, "PBEsol": 0.28, "RPBE": 0.32}, "in r²SCAN": {"parts": [{"part": "Y on Al's site", "site's depth under the top": 0.0}, {"part": "Al adatom", "height over the top": 0.57, "straight beneath": "no atom", "neighbours": {"Al": "1 at 2.73, 1 at 2.89, 1 at 3.02", "Y": "1 at 2.93, 1 at 3.03"}}], "the parts' distances from each other, from an antisite's lattice site": [4.07], "other atoms far off any site, with that distance": [["Y", 0.73]]}}, {"form": 5, "energy, eV": {"r²SCAN": 0.39, "PBEsol": 0.31, "RPBE": 0.33}, "in r²SCAN": {"parts": [{"part": "Y adatom", "height over the top": 1.27, "straight beneath": "no atom", "neighbours": {"Al": "1 at 2.84, 2 at 2.96", "Y": "1 at 3.49"}, "moment": 0.28}]}}, {"form": 6, "energy, eV": {"r²SCAN": 0.53, "PBEsol": 0.4, "RPBE": 0.46}, "in r²SCAN": {"parts": [{"part": "Y adatom", "height over the top": 1.04, "straight beneath": "no atom", "neighbours": {"Al": "1 at 3.00, 1 at 3.03, 1 at 3.23", "Y": "1 at 3.31, 1 at 3.38"}, "moment": 0.33}]}}, {"form": 7, "energy, eV": {"r²SCAN": 0.57, "PBEsol": 0.57, "RPBE": 0.54}, "in r²SCAN": {"parts": [{"part": "Al vacancy", "site's depth under the top": 0.0}, {"part": "Al adatom", "height over the top": 0.95, "straight beneath": "Al, 2.6 down", "neighbours": {"Al": "1 at 2.58, 1 at 2.66, 1 at 2.76", "Y": "1 at 3.06, 1 at 3.27"}}, {"part": "Y adatom", "height over the top": 1.15, "straight beneath": "Al, 9.5 down", "neighbours": {"Al": "1 at 3.06, 1 at 3.13, 1 at 3.18, 1 at 3.30, 1 at 3.84", "Y": "1 at 3.10"}}], "the parts' distances from each other": [5.26, 4.8, 3.06]}}, {"form": 8, "energy, eV": {"r²SCAN": 0.58, "PBEsol": 0.55, "RPBE": 0.54}, "in r²SCAN": {"parts": [{"part": "Y adatom", "height over the top": 1.36, "straight beneath": "no atom", "neighbours": {"Al": "1 at 2.75, 2 at 3.03"}}]}}, {"form": 9, "energy, eV": {"r²SCAN": 0.59, "PBEsol": 0.62, "RPBE": 0.56}, "in r²SCAN": {"parts": [{"part": "Y on Al's site", "site's depth under the top": 0.0}, {"part": "Al adatom", "height over the top": 1.23, "straight beneath": "no atom", "neighbours": {"Al": "1 at 2.53, 1 at 2.75", "Y": "1 at 3.06"}}], "the parts' distances from each other, from an antisite's lattice site": [3.22], "other atoms far off any site, with that distance": [["Y", 0.73]]}}, {"form": 10, "energy, eV": {"r²SCAN": 0.69, "PBEsol": 0.61, "RPBE": 0.61}, "in r²SCAN": {"parts": [{"part": "Al vacancy", "site's depth under the top": 0.0}, {"part": "Al adatom", "height over the top": 0.61, "straight beneath": "no atom", "neighbours": {"Al": "1 at 2.67, 1 at 2.86, 1 at 3.02", "Y": "1 at 2.99, 1 at 3.03, 1 at 3.07"}}, {"part": "Y adatom", "height over the top": 1.1, "straight beneath": "no atom", "neighbours": {"Al": "1 at 2.99, 1 at 3.05, 1 at 3.10, 1 at 3.19", "Y": "1 at 3.32, 1 at 3.56"}}], "the parts' distances from each other": [4.28, 5.25, 2.99]}}], "hops, with energies likewise": [{"hop": 1, "from form": 4, "to form": 1, "moves": ["Al goes 1.82 Å"], "saddle, eV": {"r²SCAN": 0.37, "PBEsol": 0.28, "RPBE": 0.31}}, {"hop": 2, "from form": 6, "to form": 5, "moves": ["Y goes 1.66 Å"], "saddle, eV": {"r²SCAN": 0.52, "PBEsol": 0.4, "RPBE": 0.45}}, {"hop": 3, "from form": 10, "to form": 7, "moves": ["Al goes 1.5 Å", "Y goes 1.21 Å"], "saddle, eV": {"r²SCAN": 0.7, "PBEsol": 0.64, "RPBE": 0.63}}, {"hop": 4, "from form": 9, "to form": 4, "moves": ["Al goes 2.77 Å"], "saddle, eV": {"r²SCAN": 0.71, "PBEsol": 0.7, "RPBE": 0.66}}, {"hop": 5, "from form": 6, "to form": 6, "moves": ["Y goes 3.17 Å"], "saddle, eV": {"r²SCAN": 0.74, "PBEsol": 0.67, "RPBE": 0.68}, "r²SCAN Vineyard prefactor from form 1, THz": 6.8}, {"hop": 6, "from form": 5, "to form": 8, "moves": ["Y goes 3.82 Å"], "saddle, eV": {"r²SCAN": 0.75, "PBEsol": 0.71, "RPBE": 0.71}, "r²SCAN Vineyard prefactor from form 1, THz": 4.0}, {"hop": 7, "from form": 1, "to form": 7, "moves": ["Y goes 4.77 Å, from Al's site to off the sites"], "saddle, eV": {"r²SCAN": 1.05, "PBEsol": 1.12, "RPBE": 1.02}, "r²SCAN Vineyard prefactor from form 1, THz": 16.0}, {"hop": 8, "from form": 10, "to form": 5, "moves": ["Al goes 3.13 Å, from off the sites to Al's site", "Al goes 2.85 Å, from Al's site to Al's site", "Y goes 1.86 Å"], "saddle, eV": {"r²SCAN": 1.17, "PBEsol": 1.14, "RPBE": 1.07}, "r²SCAN Vineyard prefactor from form 1, THz": 29.0}, {"hop": 9, "from form": 9, "to form": 6, "moves": ["Al goes 3.33 Å, from off the sites to Al's site", "Y goes 2.87 Å, from Al's site to off the sites"], "saddle, eV": {"r²SCAN": 1.16, "PBEsol": 1.1, "RPBE": 1.05}, "r²SCAN Vineyard prefactor from form 1, THz": 9.8}, {"hop": 10, "from form": 8, "to form": 5, "moves": ["Y goes 4.96 Å"], "saddle, eV": {"r²SCAN": 1.37, "PBEsol": 1.44, "RPBE": 1.2}, "r²SCAN Vineyard prefactor from form 1, THz": 11.0}], "directions": {"along [010]": {"the hops in one period of r²SCAN's route, each in some orientation and sense": [5, 2, 2], "limiting hop": {"r²SCAN": 5, "PBEsol": 5, "RPBE": 5}, "migration barrier, eV": {"r²SCAN": 0.74, "PBEsol": 0.67, "RPBE": 0.68, "spread": "0.07 eV, or 10% of their mean size"}, "form 1 isn't on this route, whose barrier from its own lowest form is, in eV": {"r²SCAN": 0.35, "PBEsol": 0.36, "RPBE": 0.34}, "activation energy, with its formation, eV": {"r²SCAN": 2.21, "PBEsol": 1.93, "RPBE": 1.94, "spread": "0.28 eV, or 14% of their mean size"}, "rates": {"r²SCAN unstable mode, i THz": 1.0, "r²SCAN Vineyard prefactor from form 1, in the fixed cell, THz": 6.8, "log10 of the passages over one such saddle each way, per second, over the number of defects in the lowest form": {"100 °C": {"r²SCAN": 2.9, "PBEsol": 3.8, "RPBE": 3.7, "spread": 0.9}, "300 °C": {"r²SCAN": 6.3, "PBEsol": 7.0, "RPBE": 6.9, "spread": 0.7}, "400 °C": {"r²SCAN": 7.3, "PBEsol": 7.8, "RPBE": 7.8, "spread": 0.5}}}, "log10 of the defect's own diffusion coefficient at 300 °C, in cm²/s": {"r²SCAN": -8.5, "PBEsol": -7.9, "RPBE": -8.0}, "log10 of δD, in cm³/s": {"100 °C": {"r²SCAN": -38.1, "PBEsol": -34.4, "RPBE": -34.5, "spread": 3.7}, "300 °C": {"r²SCAN": -27.7, "PBEsol": -25.3, "RPBE": -25.4, "spread": 2.4}, "400 °C": {"r²SCAN": -24.8, "PBEsol": -22.8, "RPBE": -22.8, "spread": 2.0}}, "limiting saddle, in r²SCAN": {"moving atoms": [{"element": "Y", "off the straight line": 0.44, "neighbours": {"Y": "1 at 3.01", "Al": "2 at 3.09, 1 at 3.21"}, "Bader charge": 1.07, "moment": 0.55}], "structure": {"elements, in order": "Al24Y6Al30Y13", "positions": [[14.3793, -0.3455, 6.5], [17.1169, -0.3455, 6.5], [3.1496, 1.7271, 7.7439], [15.7481, -2.1631, 8.0222], [4.5184, -0.0904, 9.2661], [1.7808, -0.0904, 9.2661], [11.2297, -4.5278, 10.0027], [4.5184, 2.588, 10.0027], [1.7808, -0.3455, 6.5], [4.5184, -0.3455, 6.5], [9.4488, 1.7271, 7.7439], [3.1496, -2.1631, 8.0222], [10.8176, -0.0904, 9.2661], [8.08, -0.0904, 9.2661], [8.08, 2.588, 10.0027], [10.8176, 2.588, 10.0027], [8.08, -0.3455, 6.5], [10.8176, -0.3455, 6.5], [15.7481, 1.7271, 7.7439], [9.4488, -2.1631, 8.0222], [17.1169, -0.0904, 9.2661], [14.3793, -0.0904, 9.2661], [14.3793, 2.588, 10.0027], [7.668, -4.5278, 10.0027], [6.2992, 1.9095, 7.5912], [12.5985, -2.3454, 8.175], [12.5985, 1.9095, 7.5912], [9.4488, 4.7704, 8.175], [9.4488, -5.2063, 7.5912], [6.2992, -2.3454, 8.175], [12.5984, -2.3653, 11.2281], [3.1496, 0.7917, 11.4266], [4.5107, 2.9386, 12.7322], [11.2374, -4.1771, 12.7322], [8.0575, 5.6141, 13.4762], [13.9833, -1.5017, 13.5113], [6.2353, 0.6087, 14.8507], [12.5985, -3.4333, 15.1783], [13.9933, -1.3249, 16.1942], [8.1059, 5.8686, 16.1494], [9.4338, 4.7172, 11.2383], [9.4426, 0.7698, 11.5491], [10.7627, 2.9073, 12.7748], [8.0791, 2.9001, 12.7733], [4.9805, -1.5242, 13.5519], [10.7676, 5.5916, 13.5519], [12.5984, 0.5447, 14.8909], [9.4751, 3.8072, 15.1899], [10.9965, 5.9397, 16.2613], [4.7516, -1.1761, 16.2612], [6.3143, -2.3986, 11.2382], [15.7543, 0.7698, 11.5491], [7.6689, -4.2157, 12.7733], [14.4342, 2.9072, 12.7748], [11.2135, -1.5017, 13.5113], [7.6907, -1.5017, 13.4761], [9.5128, -6.5071, 14.8508], [6.273, -3.3086, 15.1899], [7.6421, -1.2472, 16.1492], [11.2036, -1.325, 16.1942], [15.7434, -2.2654, 11.1021], [6.2895, 0.6516, 11.6702], [3.1496, 0.7354, 14.3097], [6.3127, 3.6347, 15.1123], [3.1496, -2.2567, 11.159], [12.5984, 0.6764, 11.7029], [9.4378, 0.7702, 14.6206], [12.5985, 3.5669, 15.0952], [9.4535, -2.2654, 11.1021], [9.4586, -6.4641, 11.6703], [15.7591, 0.7702, 14.6206], [9.4354, -3.4811, 15.1123], [3.1495, 1.2602, 17.2779]]}}}, "across [010]": {"the hops in one period of r²SCAN's route, each in some orientation and sense": [8, 2, 9, 4, 1, 7, 3], "limiting hop": {"r²SCAN": 8, "PBEsol": 8, "RPBE": 8}, "migration barrier, eV": {"r²SCAN": 1.17, "PBEsol": 1.14, "RPBE": 1.07, "spread": "0.10 eV, or 9% of their mean size"}, "each method's limiting saddle over the plain Y adatom on (10-11), eV": {"r²SCAN": 0.78, "PBEsol": 0.83, "RPBE": 0.74}, "activation energy, with its formation, eV": {"r²SCAN": 2.65, "PBEsol": 2.41, "RPBE": 2.33, "spread": "0.31 eV, or 13% of their mean size"}, "rates": {"r²SCAN unstable mode, i THz": 2.1, "r²SCAN Vineyard prefactor from form 1, in the fixed cell, THz": 29.0, "log10 of the passages over one such saddle each way, per second, over the number of defects in the lowest form": {"100 °C": {"r²SCAN": -2.4, "PBEsol": -2.0, "RPBE": -1.0, "spread": 1.4}, "300 °C": {"r²SCAN": 3.1, "PBEsol": 3.4, "RPBE": 4.1, "spread": 1.0}, "400 °C": {"r²SCAN": 4.7, "PBEsol": 4.9, "RPBE": 5.5, "spread": 0.8}}}, "log10 of the defect's own diffusion coefficient at 300 °C, in cm²/s": {"r²SCAN": -11.9, "PBEsol": -11.6, "RPBE": -11.0}, "log10 of δD, in cm³/s": {"100 °C": {"r²SCAN": -43.5, "PBEsol": -40.3, "RPBE": -39.3, "spread": 4.2}, "300 °C": {"r²SCAN": -31.1, "PBEsol": -29.0, "RPBE": -28.4, "spread": 2.7}, "400 °C": {"r²SCAN": -27.7, "PBEsol": -25.9, "RPBE": -25.3, "spread": 2.4}}, "limiting saddle, in r²SCAN": {"moving atoms": [{"element": "Al", "off the straight line": 1.08, "neighbours": {"Al": "1 at 2.60", "Y": "1 at 3.06, 1 at 3.12, 1 at 3.49"}, "moment": -0.27}, {"element": "Al", "off the straight line": 0.26, "neighbours": {"Al": "1 at 2.60, 3 at 2.73, 1 at 2.83, 1 at 2.86", "Y": "1 at 3.12, 1 at 3.15, 1 at 3.20"}}, {"element": "Y", "off the straight line": 0.23, "neighbours": {"Al": "2 at 2.92, 1 at 3.12, 1 at 3.22", "Y": "1 at 3.55"}, "moment": 0.29}], "structure": {"elements, in order": "Al24Y6Al30Y13", "positions": [[14.3793, -0.3455, 6.5], [17.1169, -0.3455, 6.5], [3.1496, 1.7271, 7.7439], [15.7481, -2.1631, 8.0222], [4.5184, -0.0904, 9.2661], [1.7808, -0.0904, 9.2661], [11.2297, -4.5278, 10.0027], [4.5184, 2.588, 10.0027], [1.7808, -0.3455, 6.5], [4.5184, -0.3455, 6.5], [9.4488, 1.7271, 7.7439], [3.1496, -2.1631, 8.0222], [10.8176, -0.0904, 9.2661], [8.08, -0.0904, 9.2661], [8.08, 2.588, 10.0027], [10.8176, 2.588, 10.0027], [8.08, -0.3455, 6.5], [10.8176, -0.3455, 6.5], [15.7481, 1.7271, 7.7439], [9.4488, -2.1631, 8.0222], [17.1169, -0.0904, 9.2661], [14.3793, -0.0904, 9.2661], [14.3793, 2.588, 10.0027], [7.668, -4.5278, 10.0027], [6.2992, 1.9095, 7.5912], [12.5985, -2.3454, 8.175], [12.5985, 1.9095, 7.5912], [9.4488, 4.7704, 8.175], [9.4488, -5.2063, 7.5912], [6.2992, -2.3454, 8.175], [12.6139, -2.3664, 11.2243], [3.1641, 0.759, 11.5103], [4.5236, 2.9524, 12.7852], [11.269, -4.2024, 12.7122], [8.0947, 5.6241, 13.5736], [13.9685, -1.4802, 13.5208], [6.3059, 0.6339, 14.949], [12.5089, -3.2026, 15.0527], [8.2572, 5.9589, 16.362], [9.4362, 4.7108, 11.2387], [9.4316, 0.775, 11.5478], [10.7764, 2.9113, 12.7659], [8.0618, 2.9405, 12.8284], [4.9209, -1.4971, 13.4781], [10.8786, 5.5882, 13.4637], [12.5838, 0.3487, 14.9194], [9.4799, 3.8097, 15.1591], [11.0357, 5.7848, 16.1684], [4.8255, -1.2954, 16.1504], [6.295, -2.3727, 11.2272], [15.7439, 0.7721, 11.5376], [7.6418, -4.2167, 12.7141], [14.4301, 2.9012, 12.735], [11.1442, -1.4874, 13.4459], [7.684, -1.4777, 13.4692], [9.53, -6.5732, 14.6925], [6.3124, -3.3126, 15.151], [7.8009, -1.281, 16.1421], [10.8635, -1.3482, 16.2095], [13.0499, -4.692, 17.1191], [15.7569, -2.248, 11.1389], [6.2971, 0.6794, 11.6926], [3.1528, 0.8084, 14.555], [6.2434, 3.726, 15.2538], [3.1554, -2.285, 11.0888], [12.5878, 0.6701, 11.7092], [9.4407, 0.8119, 14.5965], [12.649, 3.487, 15.0487], [9.4444, -2.2739, 11.0737], [9.4575, -6.4695, 11.6526], [15.7966, 0.7752, 14.6389], [9.418, -3.5843, 14.9672], [10.2221, -5.9706, 17.4687]]}}}}, "for reference, copper's adatom on (111), calculated alike": {"migration barrier, eV": {"r²SCAN": 0.05, "PBEsol": 0.05, "RPBE": 0.05}, "activation energy, with its formation, eV": {"r²SCAN": 0.94, "PBEsol": 0.99, "RPBE": 0.75}}, "doubts": ["Some of these results are doubtful; see the notes after them."], "notes_on_the_results": {"doubts": ["The search found other magnetic states, lower by up to 0.07 eV in r²SCAN. Their energies are used, but their structures weren't relaxed again. r²SCAN tends to overstate metals' magnetism.", "In r²SCAN the Al adatom on (10-11) forms for under 0.15 eV, so in equilibrium this face wouldn't stay as it was cut."]}, "run_times": ["r²SCAN relaxation of the crystal, and its stresses in each functional, in the DFT code (8 atoms): 59 s on 16 vCPUs (AMD EPYC).", "r²SCAN relaxation of the clean face in the DFT code (24 atoms): 43 s on 16 vCPUs (Intel Xeon).", "r²SCAN relaxation, 15 runs (72 to 73 atoms): 9 to 16 s each on one H100.", "r²SCAN single point, with a search for lower electronic states, in the DFT code, 21 runs (72 to 73 atoms): 16 to 47 s each on one H100.", "PBEsol single point, with a search for lower electronic states, in the DFT code, 21 runs (72 to 73 atoms): 12 to 22 s each on one H100.", "RPBE single point, with a search for lower electronic states, in the DFT code, 21 runs (72 to 73 atoms): 12 to 37 s each on one H100.", "r²SCAN vibrations in the DFT code (72 atoms): 44 s on one H100.", "search for forms and paths on a learned potential, 3 runs (73 atoms): 787 to 846 s each on 16 vCPUs (AMD EPYC).", "r²SCAN single points on proposed structures in the DFT code, 10 runs (73 atoms): 8 to 20 s each on one H100.", "r²SCAN climbing-image elastic band in the DFT code, 14 runs (73 atoms): 16 to 32 s each on one H100.", "r²SCAN vibrations, for some of the atoms, in the DFT code, 13 runs (73 atoms): 56 to 81 s each on one H100."]}